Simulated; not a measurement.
{"title": "On LaF₃(0001), one La atom takes 1 en", "sort": "ligand addition", "process": "A model of a step in thermal atomic layer etching. Materials and reagents are varied systematically, so this pair needn't be a known or workable etch.", "surface": "LaF₃(0001). The reacting atom is one of the top La atoms, chosen for its low coordination. It starts with 9 F as neighbours, of which no F is terminal.", "notation": "Each energy is that of its equation's right side less the left, so it's negative where energy is released. What isn't in square brackets is a gas. en is ethylenediamine.", "series": [{"series": "On fluorides and fluorinated surfaces, a metal atom takes 1 en", "what_changes": "the surface", "here": "LaF₃(0001)"}, {"series": "On LaF₃(0001), one La atom takes 1 of a neutral base", "what_changes": "the ligand", "here": "en"}], "method": {"slab": "The slab was cut from the crystal, at r²SCAN+rVV10's lattice, as a stoichiometric and nonpolar one whose ending the learned potential PET-MAD chose. Both its sides were relaxed in r²SCAN+rVV10 before its lowest atoms were held. For this record DFT relaxed all but the 24 held atoms of the slab's 108 (La₂₇F₈₁), in a periodic cell of 12.39 by 12.39 Å at 60° (1.33 nm²) that is 30 Å high.", "dft": "Plane-wave PAW DFT in our DFT code, with a cutoff of 570 eV (around which the plane waves fade out), the Γ point alone, Gaussian smearing of 0.02 eV and a dipole correction. Each gas is one molecule in a box, at the same cutoff. Structures were converged on r²SCAN+rVV10's own forces, to 0.03 eV/Å unless a doubt says otherwise, by our optimiser, in which a learned potential only chooses the next point. Each energy is then a single point with a search for lower electronic states, magnetic ones included. The values in HSE06-D3(BJ), rev-vdW-DF2, RPBE and ωB97M-V are such single points on r²SCAN+rVV10's structures, and not those methods' own minima or saddles. RPBE has no dispersion term, so can put a state that dispersion binds, as it does a large adsorbed molecule, far too high.", "search": "Each changed surface was searched with the potential PET-MAD-S 1.6, learned from r²SCAN without spin, with D3(BJ) added, in 144 to 480 relaxations from random starts, short hot dynamics, ligands placed anew and hops of anions. Only forms in which every ligand is whole and bonded to the reacting atom, and no other metal atom has moved by over 1.6 Å, were counted. Those counts include a deeper search, from new starts and with more moves of anions, for the surface without its La atom and 3 F. The vacancy was also searched without the limit on moves, which gained 0.1 eV at most. Molecules' shapes and spins were searched with the learned potential OrbMol-v2. DFT relaxed the lowest one or few of each, and its own lowest is given. A lower form may exist.", "crystal": "The bulk crystal is LaF₃ in the space group P-3c1, relaxed in r²SCAN+rVV10, with a 4×4×3 mesh of k-points."}, "known_errors": ["This sort of step hasn't been checked against measurements on surfaces.", "A search with twice the effort and another seed led DFT to a form of one of the changed surfaces over 0.1 eV lower in 11 of 46 repeated cases (by up to 1.33 eV). Those repeats were made without any deeper search. On halides, slabs with 1.5 to 2.1 times the atoms changed 12 cases' energies by 0.076 eV on average (2.1% of their mean size), and by at most 0.22. VASP, on the same structures and where it found the same total moments, changed 26 cases' energies by 0.035 eV on average (1.3% of their mean size), and by at most 0.18. A finer k-mesh changed 24 cases' energies by 0.007 eV on average (0.2% of their mean size), and by at most 0.08.", "With two or more ligands on the atom, one search alone can miss a far lower form. ", "Molecules and crystals passed our check of the changes between like cases, against measured or tabulated enthalpies, which include the vibrations that these energies lack. r²SCAN+rVV10's mean errors, with their shares of the enthalpies' mean size, were 0.17 eV (5%) for 19 sublimations of halides, 0.10 eV (9%) for 13 gaseous dimers and adducts, 0.31 eV (33%) for 9 gas reactions that each exchange two to four F for Cl (half of it from InF₃ alone) and 0.33 eV (35%) for 4 reactions that form gaseous acetylacetonates. In the first two groups its values mostly lie above the enthalpies. On r²SCAN+rVV10's structures the four shares were 4, 8, 50 and 52% in HSE06-D3(BJ); 11, 10, 39 and 46% in rev-vdW-DF2; 43, 42, 41 and 53% in RPBE; 4, 5, 35 and 24% in ωB97M-V.", "Energies are electronic ones, extrapolated to no smearing, with no zero-point, thermal or entropy terms and no spin–orbit coupling. They hold for this slab and coverage, and the slab's size wasn't varied for this case.", "These are differences between minima. No barrier was calculated, nor any decomposition of the ligands, and each gas is the one written molecule, though some would condense or form larger ones."], "values": [{"quantity": "energy to take up the last ligand", "definition": "[the starting surface] + en → [the surface with 1 en on its La atom]", "eV": {"r²SCAN+rVV10": -1.64, "HSE06-D3(BJ)": -1.63, "rev-vdW-DF2": -1.47, "RPBE": -0.48, "ωB97M-V": -1.65}, "agreement": "The 4 methods with dispersion agree on the sign, and span 0.18 eV, or 11% of r²SCAN+rVV10's value. RPBE, without dispersion, has the same sign as r²SCAN+rVV10."}, {"quantity": "energy for the atom to leave with its ligands", "definition": "[the surface with 1 en on its La atom] → [the surface without its La atom and 3 F] + LaF₃(en)", "eV": {"r²SCAN+rVV10": 6.36, "HSE06-D3(BJ)": 5.93, "rev-vdW-DF2": 5.31, "RPBE": 2.4, "ωB97M-V": 6.52}, "agreement": "The 4 methods with dispersion agree on the sign, and span 1.21 eV, or 19% of r²SCAN+rVV10's value. RPBE, without dispersion, has the same sign as r²SCAN+rVV10."}, {"quantity": "energy for the atom to leave as its plain halide", "definition": "[the starting surface] → [the surface without its La atom and 3 F] + LaF₃", "eV": {"r²SCAN+rVV10": 6.3, "HSE06-D3(BJ)": 5.88, "rev-vdW-DF2": 5.32, "RPBE": 3.04, "ωB97M-V": 6.5}, "agreement": "The 4 methods with dispersion agree on the sign, and span 1.18 eV, or 19% of r²SCAN+rVV10's value. RPBE, without dispersion, has the same sign as r²SCAN+rVV10."}, {"quantity": "energy of the whole removal from this site", "definition": "[the starting surface] + en → [the surface without its La atom and 3 F] + LaF₃(en)", "eV": {"r²SCAN+rVV10": 4.72, "HSE06-D3(BJ)": 4.29, "rev-vdW-DF2": 3.84, "RPBE": 1.93, "ωB97M-V": 4.87}, "agreement": "The 4 methods with dispersion agree on the sign, and span 1.03 eV, or 22% of r²SCAN+rVV10's value. RPBE, without dispersion, has the same sign as r²SCAN+rVV10."}, {"quantity": "energy of the whole removal from the bulk crystal", "definition": "[one La atom's share of the bulk crystal] + en → LaF₃(en)", "eV": {"r²SCAN+rVV10": 2.99, "HSE06-D3(BJ)": 2.83, "rev-vdW-DF2": 2.45, "RPBE": 1.26, "ωB97M-V": 3.1}, "agreement": "The 4 methods with dispersion agree on the sign, and span 0.65 eV, or 22% of r²SCAN+rVV10's value. RPBE, without dispersion, has the same sign as r²SCAN+rVV10."}], "states": {"about": "All of these are r²SCAN+rVV10's, unless a key names another method. An atom's number is its place in the cell, and a bonded neighbour is any atom within about 1.3 times the sum of the covalent radii. A slab's gap and edges are those of the whole thin slab at its k-points, surface states and underside included, so they aren't the material's own. Where a molecule has no bound empty level, its LUMO is a state of its box. The dipole is the whole cell's, and is positive where its positive end is on top. Numbers differ from state to state. Positions are those of the reacting atom, its ligands and their bonded neighbours, or of the atoms around a vacancy, with the vacuum along +z.", "each": [{"state": "the starting surface", "formula": "La₂₇F₈₁", "bonded_neighbours_Å": {"La27": "9 F at 2.37 to 2.97"}, "bonds_that_tie_it_to_the_surface_Å": {"La27": [2.37, 2.41, 2.42, 2.43, 2.48, 2.49, 2.51, 2.59, 2.97]}, "bader_charges_e": {"La27": 2.39}, "gap_eV": {"r²SCAN+rVV10": 6.93, "HSE06-D3(BJ)": 9.03}, "band_edges_from_the_vacuum_eV": {"r²SCAN+rVV10": {"highest_filled": -8.97, "lowest_empty": -2.04}, "HSE06-D3(BJ)": {"highest_filled": -10.04, "lowest_empty": -1.01}}, "dipole_e_Å": 0.01, "positions_Å": "La27 4.07 2.27 14.47; F65 6.55 1.16 13.26; F75 4.26 2.13 12.07; F83 3.93 4.47 13.26; F84 1.91 1.52 13.26; F85 4.13 0.00 13.67; F86 2.06 3.58 15.10; F87 6.19 3.58 14.66; F98 5.65 0.96 15.67; F99 2.54 0.83 15.67"}, {"state": "the surface with 1 en on its La atom", "formula": "La₂₇C₂H₈N₂F₈₁", "other_starts_relaxed_by_dft_lie_higher_by_eV": [0.08, 0.27, 0.5], "bonded_neighbours_Å": {"La27": "9 F at 2.42 to 2.82, N109 2.71"}, "bonds_that_tie_it_to_the_surface_Å": {"La27": [2.42, 2.43, 2.47, 2.47, 2.5, 2.51, 2.57, 2.6, 2.82]}, "ligands'_bonds_to_metal_atoms_Å": ["en: N109–La27 2.71, N112–La19 2.68"], "rise_from_its_starting_place_Å": 0.05, "bader_charges_e": {"La27": 2.37, "N109": -1.11, "N112": -1.12, "sum over the ligands": 0.13}, "gap_eV": {"r²SCAN+rVV10": 5.19, "HSE06-D3(BJ)": 6.59}, "band_edges_from_the_vacuum_eV": {"r²SCAN+rVV10": {"highest_filled": -6.43, "lowest_empty": -1.24}, "HSE06-D3(BJ)": {"highest_filled": -7.18, "lowest_empty": -0.59}}, "dipole_e_Å": 0.6, "positions_Å": "La19 8.38 2.43 14.53; La27 4.10 2.22 14.52; F65 6.47 1.20 13.37; F75 4.27 2.16 12.06; F83 3.97 4.50 13.33; F84 1.92 1.54 13.28; F85 4.09 -0.04 13.66; F86 2.09 3.59 15.15; F87 6.18 3.60 14.71; F98 5.48 0.65 15.78; F99 2.46 0.80 15.70; N109 4.30 3.02 17.10; C110 5.28 2.78 18.17; C111 6.71 3.16 17.78; N112 7.43 2.13 17.02; H113 3.39 2.69 17.41; H114 4.20 4.03 16.95; H115 5.01 3.34 19.08; H116 5.25 1.72 18.43; H117 6.68 4.09 17.20; H118 7.27 3.39 18.69; H119 6.80 1.35 16.82; H120 8.20 1.76 17.56"}, {"state": "en", "formula": "C₂H₈N₂", "other_starts_relaxed_by_dft_lie_higher_by_eV": [0.15], "bader_charges_e": {"N4": -1.04}}, {"state": "the surface without its La atom and 3 F", "formula": "La₂₆F₇₈", "other_starts_relaxed_by_dft_lie_higher_by_eV": [0.05, 0.15], "bonded_neighbours_Å": {"F82": "La15 2.37, La26 2.47, La14 2.67", "F73": "La25 2.37, La26 2.58, La24 2.66", "F81": "La5 2.45, La24 2.46, La22 2.61", "F94": "La7 2.43, La19 2.55, La25 2.61", "F84": "La19 2.33, La22 2.37", "F83": "La7 2.31, La14 2.42", "F95": "La14 2.32, La15 2.37", "La15": "8 F at 2.37 to 2.96"}, "gap_eV": {"r²SCAN+rVV10": 6.39, "HSE06-D3(BJ)": 8.53}, "dipole_e_Å": 0.2, "positions_Å": "La15 0.14 2.26 14.46; F73 4.30 2.24 11.92; F81 4.04 4.77 13.41; F82 2.01 1.29 13.35; F83 4.10 -0.75 15.29; F84 -5.83 3.83 15.07; F94 6.53 1.07 13.49; F95 1.17 0.60 15.81"}, {"state": "LaF₃(en)", "formula": "LaC₂H₈N₂F₃", "bonded_neighbours_Å": {"La1": "F2 2.14, F4 2.17, F3 2.17, N5 2.73, N8 2.77"}, "bader_charges_e": {"La1": 2.23, "F2": -0.78, "F3": -0.79, "F4": -0.79, "N5": -1.1, "N8": -1.1}, "homo_lumo_gap_eV": {"r²SCAN+rVV10": 6.51, "HSE06-D3(BJ)": 7.12}, "positions_Å": "La1 10.09 7.38 7.82; F2 11.75 8.34 6.86; F3 8.64 6.31 6.62; F4 10.46 6.33 9.68; N5 9.00 8.83 9.87; C6 7.56 8.96 9.62; C7 7.33 9.74 8.33; N8 7.96 9.05 7.21; H9 9.19 8.15 10.60; H10 9.39 9.72 10.17; H11 7.14 7.95 9.51; H12 7.01 9.44 10.44; H13 7.79 10.73 8.43; H14 6.25 9.90 8.19; H15 7.42 8.24 6.90; H16 8.04 9.66 6.40"}, {"state": "LaF₃", "formula": "LaF₃", "bonded_neighbours_Å": {"La1": "F2 2.10, F3 2.10, F4 2.10"}, "bader_charges_e": {"La1": 2.24, "F4": -0.75}}]}, "run_times": ["r²SCAN+rVV10 relaxation in our DFT code, with the learned potential PET-MAD choosing the steps, 11 runs (104 to 120 atoms): 36 to 135 s each on 16 vCPUs (AMD EPYC, Intel Xeon).", "r²SCAN+rVV10 single point in our DFT code, with a search for lower electronic states, 11 runs (104 to 120 atoms): 54 to 177 s each on 16 vCPUs (AMD EPYC, AMD EPYC 9755, Intel Xeon, Intel Xeon 6975P-C).", "search for low forms with the learned potential PET-MAD and D3(BJ), 5 runs (104 to 120 atoms): 1,427 to 3,701 s each on 16 vCPUs (AMD EPYC, Intel Xeon).", "search for low forms with the learned potential PET-MAD and D3(BJ) (108 atoms): 1,878 s on 32 vCPUs (AMD EPYC).", "rev-vdW-DF2 single point in our DFT code, with a search for lower electronic states, 4 runs (104 to 120 atoms): 42 to 268 s each on 16 vCPUs (AMD EPYC, Intel Xeon).", "RPBE single point in our DFT code, with a search for lower electronic states, 4 runs (104 to 120 atoms): 34 to 76 s each on 16 vCPUs (AMD EPYC, Intel Xeon).", "HSE06-D3(BJ) single point in our DFT code, with a search for lower electronic states, 3 runs (104 to 120 atoms): 15 to 21 s each on one H100.", "ωB97M-V single point in our DFT code, with a search for lower electronic states, 3 runs (104 to 108 atoms): 33 to 36 s each on one H200.", "ωB97M-V single point in our DFT code, with a search for lower electronic states (120 atoms): 38 s on one H100.", "search for a molecule's low forms with the learned potential OrbMol-v2, 3 runs (4 to 16 atoms): 17 to 41 s each on 8 vCPUs (AMD EPYC, Intel Xeon).", "r²SCAN+rVV10 relaxation of a molecule in our DFT code, with the learned potential OrbMol-v2 choosing the steps, 4 runs (4 to 16 atoms): 18 to 45 s each on 16 vCPUs (AMD EPYC, Intel Xeon).", "r²SCAN+rVV10 single point of a molecule in our DFT code, with a search for lower electronic states, 3 runs (4 to 12 atoms): 30 to 43 s each on 8 vCPUs (AMD EPYC).", "rev-vdW-DF2 single point of a molecule in our DFT code, with a search for lower electronic states, 2 runs (4 to 12 atoms): 22 to 26 s each on 8 vCPUs (AMD EPYC).", "RPBE single point of a molecule in our DFT code, with a search for lower electronic states, 2 runs (4 to 12 atoms): 13 to 15 s each on 8 vCPUs (AMD EPYC).", "HSE06-D3(BJ) single point of a molecule in our DFT code, with a search for lower electronic states, 2 runs (4 to 12 atoms): 27 to 32 s each on 8 vCPUs (AMD EPYC).", "ωB97M-V single point of a molecule in our DFT code, with a search for lower electronic states, 2 runs (4 to 12 atoms): 84 to 86 s each on 8 vCPUs (AMD EPYC).", "r²SCAN+rVV10 single point of a molecule in our DFT code, with a search for lower electronic states (16 atoms): 74 s on 16 vCPUs (Intel Xeon).", "rev-vdW-DF2 single point of a molecule in our DFT code, with a search for lower electronic states (16 atoms): 44 s on 16 vCPUs (AMD EPYC).", "RPBE single point of a molecule in our DFT code, with a search for lower electronic states (16 atoms): 24 s on 16 vCPUs (AMD EPYC).", "HSE06-D3(BJ) single point of a molecule in our DFT code, with a search for lower electronic states (16 atoms): 11 s on one H100.", "ωB97M-V single point of a molecule in our DFT code, with a search for lower electronic states (16 atoms): 24 s on one H100.", "HSE06-D3(BJ) single point in our DFT code, with a search for lower electronic states (104 atoms): 16 s on one H200.", "r²SCAN+rVV10 single point of the bulk crystal in our DFT code, with a search for lower electronic states (24 atoms): 11 s on 16 vCPUs (AMD EPYC).", "rev-vdW-DF2 single point of the bulk crystal in our DFT code, with a search for lower electronic states (24 atoms): 9 s on 16 vCPUs (AMD EPYC).", "RPBE single point of the bulk crystal in our DFT code, with a search for lower electronic states (24 atoms): 9 s on 16 vCPUs (AMD EPYC).", "HSE06-D3(BJ) single point of the bulk crystal in our DFT code, with a search for lower electronic states (24 atoms): 364 s on 16 vCPUs (AMD EPYC).", "ωB97M-V single point of the bulk crystal in our DFT code, with a search for lower electronic states (24 atoms): 36 s on one H200."]}